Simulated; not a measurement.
{"formula": "BaPt2S3", "space_group": "P4_12_12", "property": "point defect", "of": {"defect": "Ba vacancy"}, "method": {"name": "HSE06 supercell at one k-point, with the atoms held where r²SCAN left them after a search in PBEsol, and corrected for its size", "program": "VASP 6.6.1, with our DFT code for the band gap and the permittivities, and pydefect 0.10.1 for the correction"}, "notes": ["Charges from +2 to −2 were calculated, in a supercell of 48 atoms whose images lie 9.6 Å apart. There, at one mean-value k-point, away from Γ, VASP relaxed 27 defect structures with PBEsol, and then, with r²SCAN, the best at each charge that the defect held. A relaxation stops, often at its first step in the second functional, once it is predicted to gain under 4 meV more in the first or 8 meV in the second, and that gain is counted. One that runs out of steps may have up to 50 meV left. The size correction (after Kumagai and Oba) uses a static permittivity of 13.5 to 17.0 by axis.", "The remaining notes are on the crystal's structure and ground state.", "The gap in r²SCAN is typically 20 to 30% too narrow, by our tests."], "caution": "Some of these results are doubtful; see the notes after them.", "structure": {"cell": {"a": 6.815, "c": 12.387}, "sites": [["Ba", "4a", 0.1768, 0.1768, 0], ["Pt", "8b", 0.0062, 0.25, 0.3749], ["S", "4a", 0.7444, 0.7444, 0], ["S", "8b", 0.165, 0.256, 0.7461]], "relaxed_in": "r²SCAN", "starting_structure": "a measured one from the Crystallography Open Database"}, "values": {"host_band_gap_eV": 2.07, "stable_charges": [0, -1, -2], "transition_levels": [{"charges": "0/-1", "above_valence_band_eV": null, "below_conduction_band_eV": null}, {"charges": "-1/-2", "above_valence_band_eV": null, "below_conduction_band_eV": null}]}, "ground_state": {"method": "r²SCAN", "program": "our DFT code", "energy_above_hull_meV_per_atom": 0, "magnetic_order": "none"}, "notes_on_the_results": {"notes": ["VASP then ran HSE06 on three of the defect's structures and on the perfect cell, with the atoms held. Those are the states that were stable in r²SCAN or might become so, and the hybrid hasn't tested any other charge. The valence-band top is the perfect cell's highest level, moved by r²SCAN's step from its k-point to the true top, and the gap of 2.1 eV is HSE06's by our DFT code. These values leave out spin–orbit coupling, which narrows the ground state's gap by 0.02 eV.", "A carrier is widely spread in the hybrid. In so small a cell its exchange with itself and the size correction then make its level too deep, so that isn't settled. In our tests such acceptors came out 0.15 to 0.35 eV deeper than measured.", "As the Fermi level rises through the gap, the defect's charge goes from 0 to −1, then −2. (0/−1) isn't settled, and came out 0.05 eV above the valence-band top and 2.03 eV below the conduction-band bottom. (−1/−2) isn't settled, and came out 0.41 eV above the valence-band top and 1.66 eV below the conduction-band bottom. No positive state was found to be stable in the gap.", "Counting from the valence-band top, the study from r²SCAN's energies, in the same gap, has (0/−1) not settled; (−1/−2) not settled. Not all of that study's levels are settled.", "At a charge of −2, its 6 nearest S (at first 3.19 to 3.52 Å away) move by up to 0.2 Å outwards, and its 2 nearest Pt (at first 3.52 Å away) move by under 0.05 Å on average. At a charge of −1, with one unpaired electron and 85% of the atoms' spin on four S and four Pt, its 6 nearest S (at first 3.19 to 3.52 Å away) move about 0.1 Å outwards, and its 2 nearest Pt (at first 3.52 Å away) move by under 0.05 Å on average. At a charge of 0, its 6 nearest S (at first 3.19 to 3.52 Å away) move about 0.1 Å outwards, and its 2 nearest Pt (at first 3.52 Å away) move by under 0.05 Å on average.", "At a charge of 0 a carrier has a wide orbital, which in so small a cell gains up to 0.11 eV too much by exchange with itself, so it may be bound that much less. At a charge of −1 the structure wasn't relaxed in the hybrid, and may spread the hole too far in so polar a crystal, so its level may be deeper.", "At a charge of +2 and 0 at least one starting structure didn't settle, or rearranged the whole cell, and is left out. At a charge of 0 or above, the vacancy's holes can bond the anions around it in many ways. So further starting structures brought those anions together, or moved one towards the empty site. The most promising new structures, if any, were also relaxed in r²SCAN, and count where it finds them clearly lower. A still lower one isn't ruled out.", "Another form of this crystal is 4 meV per atom lower, so this one may be unstable to a distortion that this supercell can't hold."], "on_the_method": {"known_error": "This sort of defect wasn't checked systematically, but donors' levels deeper than 0.1 eV were 0.3 eV from measured ones on average, and anion vacancies' 0.5 eV."}}, "run_times": {"this_property": ["Our DFT code, r²SCAN single point (24 atoms, 16 k-points): 16 s on 4 vCPUs (AMD EPYC).", "Our DFT code, HSE06 single point with band energies (24 atoms, 32 k-points, bands at 3 k-points): 3.0 min on 32 vCPUs (AMD EPYC).", "Our DFT code, r²SCAN single point with band energies (24 atoms, 75 k-points, bands at 4 k-points): 16 s on 16 vCPUs (AMD EPYC).", "Our DFT code, r²SCAN DFPT Γ-point phonons, permittivity and Born charges with their ground state (24 atoms, 36 k-points, further k-points of its own for the field's response): 3.7 min on 16 vCPUs (AMD EPYC).", "pydefect, finite-size charge corrections, 23 runs: 1 to 3 s each on 4 vCPUs, summing to 56 s.", "Its runs, timed or not, include those on the perfect crystal, and the semilocal search for the defect's structures."]}}